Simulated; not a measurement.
{"formula": "La3LuSe6", "space_group": "Pnnm", "property": "an insulator's optical gap, which is its quasiparticle gap less the exciton's binding", "method": {"name": "G₀W₀ with the Wannier–Mott model, starting from the crystal as relaxed in r²SCAN+rVV10", "program": "dft", "as_run": ["Optical gap by G₀W₀, with the Wannier–Mott model in place of the Bethe–Salpeter equation, in the DFT code, from r²SCAN's states on its structure from r²SCAN+rVV10. Spin–orbit coupling, phonons and the ions' screening are left out. G₀W₀'s gap includes the effect of the self-energy's off-diagonal terms."], "by_quantity": ["optical gap: G₀W₀ and the Wannier–Mott model, for the lowest exciton, which may be dark or indirect; with the binding by the Wannier–Mott model"], "in_general": "The lowest singlet exciton's binding energy is taken off G₀W₀'s gap from r²SCAN. Spin–orbit coupling, phonons and the ions' screening are left out. The result missed 45 measured optical gaps above 3 eV by 0.4 eV on average, against HSE06's 0.8. It averaged 0.3 eV too low above 5 eV. Those tests extrapolated the basis, where this calculation takes the DFT code's correction for it, and their errors needn't hold where compact d or f levels form a band edge. None of these tests had the self-energy's off-diagonal terms. The DFT code calculates the quasiparticle levels and solves the equation. Our own scripts extrapolate both in k-points, apply the DFT code's correction for the incomplete basis and the effect of its off-diagonal terms, subtract the binding from the gap, and use the Wannier–Mott formula for an exciton that is too wide.", "caveats": ["No parameter was fitted to measurement, but r²SCAN is G₀W₀'s usual start here because it came nearest to measured gaps in tests, which may have included this crystal."]}, "caution": "Some of these results are doubtful; see the notes after them.", "structure": {"cell": {"a": 14.684, "b": 17.66, "c": 4.166}, "sites": [["La", "4g", 0.2483, 0.1003, 0], ["La", "4g", 0.3191, 0.8492, 0], ["La", "4g", 0.4512, 0.2817, 0], ["Lu", "2a", 0, 0, 0], ["Lu", "2c", 0, 0.5, 0], ["Se", "4g", 0.1039, 0.2458, 0], ["Se", "4g", 0.1248, 0.89, 0], ["Se", "4g", 0.1865, 0.71, 0], ["Se", "4g", 0.187, 0.4772, 0], ["Se", "4g", 0.4091, 0.5774, 0], ["Se", "4g", 0.4767, 0.1046, 0]], "relaxed_in": "r²SCAN+rVV10", "starting_structure": "a measured one from the Crystallography Open Database"}, "values": {"optical_gap_by_G₀W₀_and_the_Wannier–Mott_model_in_eV": "1.29 (with the binding by the Wannier–Mott model)", "energy_of_the_lowest_direct_exciton_by_G₀W₀_and_the_Wannier–Mott_model_in_eV": 1.29, "excess_of_the_least_direct_gap_over_the_band_gap_by_G₀W₀_before_the_exciton_in_eV": 0, "binding_energy_of_the_exciton_that_the_optical_gap_counts_in_eV": "0.05 (by the Wannier–Mott model)", "band_gap_by_G₀W₀_before_the_exciton_in_eV": 1.34, "is_found_to_have_a_dark_or_weak_lowest_exciton_with_no_bright_line_within_0.4_eV_(counted_as_no_if_its_brightness_isn't_calculated)": false}, "notes_on_the_results": {"notes": ["Optical gap by G₀W₀, with the Wannier–Mott model in place of the Bethe–Salpeter equation, in the DFT code, from r²SCAN's states on its structure from r²SCAN+rVV10. Spin–orbit coupling, phonons and the ions' screening are left out. G₀W₀'s gap includes the effect of the self-energy's off-diagonal terms.", "Band gap by G₀W₀: 1.34 eV, direct, at Γ. The band gap includes +0.22 eV from the DFT code's correction for its incomplete basis, and −0.02 eV from the self-energy's off-diagonal terms, which let the bands mix. The exciton's binding energy is calculated without either.", "The bands' curvature at r²SCAN's least direct gap suggests an exciton with a radius of 19 Å, too wide for the equation's k-meshes, so the equation wasn't tried. The Wannier–Mott model stands in, with r²SCAN's masses and an electronic permittivity of 7.83 by perturbation theory. It gives a binding energy of 0.05 eV. The exciton's brightness isn't calculated.", "Optical gap: 1.29 eV, with a numerical error of about 0.25 eV. That error's share from the basis isn't measured for this crystal, but is taken as 40% of G₀W₀'s correction for it, and at least 0.25 eV.", "r²SCAN can mix the empty f levels of La with the d levels, which the off-diagonal terms can undo. Any remark on the bands' order is for the states before they mix.", "The compact f levels of La and Lu converge very slowly with the basis in GW, so where they form a band edge, the gap rests on the DFT code's correction for that basis, and may be off by a few tenths of an eV. But its accuracy isn't established for Lu, where the error may be larger.", "The self-energy's off-diagonal terms, which G₀W₀ usually leaves out, are included here. They change its band gap by −0.02 eV, and that figure may be off by an amount that isn't measured for this crystal."], "on_the_method": {"caveats": ["The bands' curvature at r²SCAN's least direct gap suggests an exciton with a radius of 19 Å, too wide for the equation's k-meshes, so the equation wasn't tried. The Wannier–Mott model stands in, with r²SCAN's masses and an electronic permittivity of 7.83 by perturbation theory. It gives a binding energy of 0.05 eV.", "The compact f levels of La and Lu converge very slowly with the basis in GW, so where they form a band edge, the gap rests on the DFT code's correction for that basis, and may be off by a few tenths of an eV. But its accuracy isn't established for Lu, where the error may be larger.", "The self-energy's off-diagonal terms, which G₀W₀ usually leaves out, are included here. They change its band gap by −0.02 eV, and that figure may be off by an amount that isn't measured for this crystal."], "uncertainty_of_the_calculation": {"optical gap": "0.25 eV"}}}, "run_times": {"this_calculation": ["G₀W₀@r²SCAN quasiparticle energies with their ground state, 2 runs (40 atoms, 2,761 bands, 100 eV screening cutoff): 3.2 min (4 k-points) and 3.4 min (6 k-points) on 60 vCPUs (AMD EPYC).", "G₀W₀@r²SCAN quasiparticle energies without the basis correction, with their ground state (40 atoms, 6 k-points, 2,761 bands, 100 eV screening cutoff): 14 min on 16 vCPUs (Intel Xeon).", "G₀W₀@r²SCAN quasiparticle energies with the basis correction, with their ground state (40 atoms, 6 k-points, 1,801 bands, 100 eV screening cutoff): 3.0 min on 16 vCPUs (Intel Xeon).", "G₀W₀@r²SCAN quasiparticle energies with the basis correction and off-diagonal terms, with their ground state (40 atoms, 6 k-points, 2,110 bands, 100 eV screening cutoff): 17 min on 16 vCPUs (Intel Xeon).", "r²SCAN+rVV10 single point with band energies (40 atoms, 24 k-points, bands at 3 k-points): 23 s on 16 vCPUs (AMD EPYC).", "r²SCAN single point (40 atoms, 8 k-points): 35 s on 4 vCPUs (AMD EPYC).", "r²SCAN single point (40 atoms, 40 k-points): 27 s on 16 vCPUs (AMD EPYC).", "r²SCAN single point with band energies, 3 runs (40 atoms): from 25 s (24 k-points, bands at 5 k-points) to 95 s (40 k-points, bands at 53 k-points) on 16 vCPUs (AMD EPYC), summing to 3.1 min.", "r²SCAN DFPT permittivity and Born charges with their ground state (40 atoms, 108 k-points, 192-point k-mesh for the field's response in a reduced basis): 42 min on 32 vCPUs (AMD EPYC).", "Together these used 40 vCPU-hours."]}}